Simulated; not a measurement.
{"film": "amorphous In–Zn oxide (In:Zn = 2:1)", "defect": "one added H", "series": "Added H atoms in amorphous In–Zn oxide (In:Zn = 2:1), from site to site", "method": "Plane-wave PAW DFT in our DFT code, at the one k-point (¼, ¼, ¼) and at the film's own fixed lattice. r²SCAN found the structures, with the middle of a smooth cutoff at 330 eV in the searches and then at 540 eV. HSE06, DD-PBE0 and HISS are single points at those structures, at 510 eV. DD-PBE0 has 1/ε∞ = 0.246 of exact exchange, by the film's calculated ε∞, and HISS is a double range-separated hybrid. An even number of electrons was relaxed without spin, and then tested for a lower magnetic state in r²SCAN, but in the hybrids only at saddles with a narrow gap. \"HSE06, relaxed\" is no single point, but has each structure converged again in HSE06. At each charge DFT relaxed starting structures about the site, and for a full shell that stayed there a learned potential proposed more. The lowest form at the site was taken, which needn't be the lowest in the cell. Where hops were searched, it then settled, step by step, into any lower minimum that it reaches with its electrons kept, either over less than 0.2 eV or, if that minimum is no hop away, by a way no higher than its lowest hop. Values are for the settled form unless they say otherwise. H was searched throughout one sphere, of radius 3.5 Å about an O, so its forms lie at different places. At +1 it's a hydroxyl. At −1 it was searched as H⁻ on metal, and separately as a hydroxyl beside two electrons that metals trap within 4.2 Å of the H, and a level takes the lower of those in each method unless it says otherwise. That second search mostly began by drawing two metals together as the O between them made way. It had no learned potential, hops or settling, so how fast its form arises is unknown, and charge 0 wasn't started from it. A formation energy has the Fermi level at the conduction edge, counts O from ½O₂ and H from ½H₂ at rest, and has Kumagai and Oba's correction for a charge's images. A level (q/q′) is the Fermi level at which those charges tie. Levels are counted from the same method's conduction edge in the perfect cell, with its atoms at rest, so a negative one is in the gap and a positive one in the band. That edge is at Γ, from a 2×2×2 mesh. Electrons that spread over more than a quarter of the atoms are the band's, and give no value. Atoms' shares and charges, lengths and harmonic wavenumbers are r²SCAN's. A free energy adds the ideal gas and three modes for each atom that comes or goes, and no other change in the film's vibrations or edges. To see whether the glass itself had relaxed, each full shell's form was undone, with any missing O put back in the best of up to 25 holes. A form one hop away wasn't, and may include such a gain. It's the end of one of the lowest few hops, and others may end lower. In, Ga and Zn count as bonded to O within 2.65, 2.35 and 2.5 Å, and to H within 2.45, 2.2 and 2.25. A bond to O is broken or made if it passes that by 0.15 Å on both sides. Coordinates are in Å from the O, the vacant site, the H or the middle of two H.", "film's_making": "The film is modelled by 8 cubic, periodic and stoichiometric cells of 168 atoms, with no surface and no hydrogen of their own. A learned potential cooled each from a melt, at 30 K/ps from 1,900 to 700 K, at no pressure. Most compositions were cooled more slowly, but those like this one then tend to crystallise. r²SCAN relaxed the cells to zero pressure, though a cube keeps a shear stress of about 1 GPa, and aged them: it put a vacancy (neutral, and +2) or a proton at each O, or a hydride beside each metal atom, relaxed, undid that and relaxed again, and kept any form that was over 0.04 eV lower with no O–O or metal–metal bond. A wider search can still find lower ones. A sputtered or ALD film isn't made so, and its structure may differ.", "known_errors": "At 34 sites r²SCAN's search was repeated with twice the effort and another seed. Of their 60 forms, 49 kept their energy within 0.05 eV. Seven came out lower, by up to 0.4 eV (about 30% of r²SCAN's gap), and four higher, by up to 0.75. Forms in five compositions were relaxed again in cells eight times as large, in r²SCAN at the lower cutoff and with no new search. Some bare vacancies then gave their electrons to the band, and fell by 0.4 to 1.5 eV (30% of r²SCAN's gap or more), so the small cell can hold forms that a film wouldn't. They were all three neutral ones whose filled level lay within 0.3 eV of the conduction edge, three of 13 from there to 0.7, and seven of nine at +1 within 0.6, but none of 13 deeper forms. With electrons kept at the defect, 39 levels moved by 0.05 eV (root mean square; 4% of that gap), and 81 formation energies by 0.06, but 20 others, in which more than five atoms move over 0.5 Å, by 0.18 (15%). At the same structures, 16 r²SCAN levels differed in VASP by 0.04 eV, and 40 formation energies by 0.07 (root mean squares; 3 and 5% of the gap). From each method's conduction edge, 29 levels lay on average 0.57 eV higher in r²SCAN than in the RPA with G₀W₀'s edge, and 0.40 higher in HSE06 (19 and 14% of G₀W₀'s gap). DD-PBE0's and HISS's differed from the RPA's by 2 and 5% of it (root mean squares), though their gaps are 17% wider. Those tests were made before the hydroxyl was searched at −1. With about twice the starts its energy stayed within 0.05 eV at 17 of 24 sites, fell at six, by up to 0.3 eV (about 25% of r²SCAN's gap), and rose at one, by 0.4. A site then also starts from the whole cell's other minima, which lowered about one in eight, by a median of 0.3 eV and up to 1.2. Others may be missed by as much. In cells eight times as large, 20 forms with two electrons trapped beside one H were relaxed again too. Five of the nine whose filled level lay over r²SCAN's conduction edge or within 0.3 eV of it gave them to the band, but none of 11 deeper ones. With their electrons kept, their levels moved by 0.05 eV (root mean square; 3% of r²SCAN's gap). With the hydroxyl, 13 r²SCAN levels differed in VASP by 0.02 eV (2% of the gap), and 11 lay on average 0.57 eV over the RPA's, HSE06's 0.36 over, DD-PBE0's 0.04 under and HISS's 0.06 over (19, 12, 1 and 2% of G₀W₀'s gap). The correction for images puts its whole charge at the H, which by a model of two point charges lowers its level by about 0.02 eV.", "lab_check": "We found no measured thermodynamic level or formation energy of this defect in an amorphous film, so those and their trends with composition are unchecked. r²SCAN and HSE06 make H a shallow donor in crystalline ZnO, In₂O₃ and β-Ga₂O₃, as H or muonium is observed to be, while DD-PBE0 and HISS put its (+1/−1) level 0.3 eV under β-Ga₂O₃'s conduction edge. In dense amorphous InGaZnO₄ each method makes the lowest H⁺ stabler than the lowest H⁻ up to the conduction edge, in all eight cells, and in HSE06 no neutral atom was stable at any of 58 sites, as measured carriers and muons imply. A hydroxyl beside two trapped electrons, which was searched after that check, is stabler than the cell's lowest H⁺ at the edge in one of them in DD-PBE0 and HISS, and in none in r²SCAN or HSE06. With no bar set, H⁻'s filled level there (at the 50 or so sites where it stood out from the valence band) was on average 27% shallower in HSE06 than a measured state that grows with H but may be OH's, and 3 to 6% deeper in HISS and DD-PBE0. Five of hydrogen's harmonic wavenumbers in crystalline ZnO and In₂O₃ were 5.3% from measured ones in r²SCAN (root mean square, with the stretches' anharmonicity taken out), which just misses our bar of 5%. HSE06's gap of amorphous InGaZnO₄ is 21% under measured ones, and DD-PBE0's and HISS's are 8 to 9% over.", "cell": {"atoms": "In48 Zn24 O96", "side_Å": 13.01, "film's_density_g/cm³": 6.48}, "site": "cell 6, site 112, an O that was chosen at random, apart from its cell's others", "cell's_gap_eV": {"r²SCAN": 0.78, "HSE06": 1.84, "DD-PBE0": 2.48, "HISS": 2.74, "HSE06, relaxed": 1.9}, "calculated_static_permittivity_in_the_correction": 14.2, "charges": [{"charge": "+1", "starting_structures": "53, of which 16 went to another place or bonding", "hydrogen_is": "a hydroxyl", "hydrogen": [{"nearest_O_Å": 0.989, "next_O_Å": 1.77, "between_those_O_Å": 2.74, "nearest_O's_metals": "In at 2.07 Å (5 O), In at 2.15 Å (6 O)", "Bader_charge_e": 0.61}], "from_the_chosen_site_Å": 3.72, "film's_change": {"furthest_move": "Zn by 1.14 Å", "move_over_0.5_Å": "2 Zn, 1 In and 1 O", "bonds_broken": "2 In–O and 3 Zn–O", "bonds_made": "1 In–O and 2 Zn–O"}, "atoms_within_3.5_Å_xyz": "H 0.00 0.00 0.00; O 0.27 0.46 -0.83; O -0.48 -0.36 1.67; Zn 1.30 0.29 2.03; In 0.33 -0.79 -2.49; In 0.47 2.58 -0.51; In -2.28 0.53 1.29; O 2.06 -1.46 1.31; O -1.43 2.42 0.61; O 1.84 1.98 1.19; Zn 2.79 -1.08 -0.43; O 1.61 -2.25 -1.71; O -2.65 -1.76 0.81; O -1.11 -2.23 -2.16; In -1.08 -2.31 2.15", "H's_wavenumbers_cm⁻¹": [3210, 1106, 854], "formation_energy_eV": {"r²SCAN": -1.38, "HSE06": -1.25, "DD-PBE0": -0.97, "HISS": -0.9, "HSE06, relaxed": -1.21}, "of_which_the_images'_correction_in_r²SCAN_eV": 0.09, "to_add_for_a_free_energy_eV": {"for its H, against 0.05 bar of H₂": {"100 °C": 0.44}}}, {"charge": "0", "searched_without": "any start from the hydroxyl beside trapped electrons, which with one electron may be a form too, and the lowest", "starting_structures": "2, of which 1 trapped their charge elsewhere in the film and 1 gave electrons to the conduction band", "no_form": "r²SCAN found none here, and the hybrids weren't tried."}, {"charge": "−1", "searched_as": "H⁻ on metal", "starting_structures": "45, of which 9 gave electrons to the conduction band and 2 went to another place or bonding", "hydrogen_is": "H on metal", "hydrogen": [{"nearest_O_Å": 2.508, "its_metals": "Zn at 1.73 Å (3 O), In at 2.11 Å (6 O), In at 2.24 Å (4 O)", "Bader_charge_e": -0.49}], "from_the_chosen_site_Å": 2.26, "film's_change": {"furthest_move": "Zn by 0.89 Å", "move_over_0.5_Å": "1 Zn", "bonds_broken": "1 Zn–O"}, "atoms_within_3.5_Å_xyz": "H 0.00 0.00 0.00; Zn 1.38 0.47 -0.93; In -0.05 1.49 1.49; In -1.89 0.35 -1.15; O -1.19 2.18 -0.36; O -0.67 -2.51 0.25; O -0.67 -0.23 2.58; O 1.98 1.78 0.42; O -0.91 -0.99 -2.39; O 2.09 -1.25 -1.52; In -1.88 -1.58 1.67; O 0.90 1.72 -2.26; In 0.39 -2.51 -1.63; O -3.07 -0.32 0.48", "H's_wavenumbers_cm⁻¹": [1241, 970, 781], "highest_filled_Kohn–Sham_level_with_over_8%_on_H,_where_near_or_over_the_valence_edge_eV": {"HSE06": -1.7, "DD-PBE0": -2.34, "HISS": -2.49, "HSE06, relaxed": -1.73}, "formation_energy_eV": {"r²SCAN": 1.23, "HSE06": 1.15, "DD-PBE0": 0.86, "HISS": 0.8, "HSE06, relaxed": 1.12}, "of_which_the_images'_correction_in_r²SCAN_eV": 0.09, "to_add_for_a_free_energy_eV": {"for its H, against 0.05 bar of H₂": {"100 °C": 0.3, "250 °C": 0.42}}}, {"charge": "−1", "searched_as": "a hydroxyl beside two trapped electrons", "starting_structures": "101, of which 62 gave electrons to the conduction band, 2 went to another place or bonding and 4 trapped their charge elsewhere in the film", "hydrogen_is": "a hydroxyl", "hydrogen": [{"nearest_O_Å": 0.983, "next_O_Å": 1.65, "between_those_O_Å": 2.56, "nearest_O's_metals": "Zn at 2.05 Å (4 O), In at 2.13 Å (6 O), In at 2.26 Å (5 O)", "Bader_charge_e": 0.61}], "trapped_electrons": {"of_the_highest_filled_level": "In with 4 O has 18% (and gains 0.59 e), In with 4 O has 15% (and gains 0.48 e)", "closest_of_those_metals": "In–In at 2.98 Å, against 3.54 in the perfect film"}, "from_the_chosen_site_Å": 2.03, "film's_change": {"furthest_move": "O by 2.20 Å", "move_over_0.5_Å": "1 O and 1 Zn", "bonds_broken": "2 In–O and 1 Zn–O", "bonds_made": "1 In–O and 1 Zn–O"}, "atoms_within_3.5_Å_xyz": "H 0.00 0.00 0.00; O 0.00 0.95 -0.25; O -0.65 -1.51 -0.02; In -1.77 -0.50 1.55; In 0.39 -1.55 -1.98; Zn 1.62 1.52 -1.37; In -1.88 1.31 -1.45; In -0.02 2.62 1.08; O 2.10 -0.29 -1.90; O -0.94 -0.05 -2.74; Zn 0.46 -2.78 1.02; O -3.02 0.63 0.23; In 0.61 -0.04 3.29; O 1.98 -2.71 -0.08; O 3.13 0.03 1.24; O 2.01 2.83 0.04", "H's_wavenumbers_cm⁻¹": [3270, 1124, 763], "trapped_electrons'_Kohn–Sham_level_eV": {"r²SCAN": 0.0, "HSE06": -0.45, "DD-PBE0": -1.06, "HISS": -0.88, "HSE06, relaxed": -0.6}, "formation_energy_eV": {"r²SCAN": 0.81, "HSE06": 0.65, "DD-PBE0": 0.36, "HISS": 0.43, "HSE06, relaxed": 0.6}, "of_which_the_images'_correction_in_r²SCAN_eV": 0.07, "to_add_for_a_free_energy_eV": {"for its H, against 0.05 bar of H₂": {"100 °C": 0.44}}, "relaxed_at_+1,_in_r²SCAN_at_the_lower_cutoff": {"over_the_form_given_at_+1_eV": 1.23, "film's_furthest_atom_from_its_first_place_Å": 2.14}}], "level_(+1/−1)_from_the_conduction_edge_eV": {"r²SCAN": 1.09, "HSE06": 0.95, "DD-PBE0": 0.67, "HISS": 0.67, "HSE06, relaxed": 0.91}, "that_level_with_each_form_at_−1_eV": {"searched as H⁻ on metal": {"r²SCAN": 1.31, "HSE06": 1.2, "DD-PBE0": 0.91, "HISS": 0.85, "HSE06, relaxed": 1.16}, "searched as a hydroxyl beside two trapped electrons": {"r²SCAN": 1.09, "HSE06": 0.95, "DD-PBE0": 0.67, "HISS": 0.67, "HSE06, relaxed": 0.91}}, "stable_charge_at_the_conduction_edge,_before_any_hop": {"r²SCAN": "+1", "HSE06": "+1", "DD-PBE0": "+1", "HISS": "+1", "HSE06, relaxed": "+1"}, "those_methods_agree_on_it": true, "notes": ["At charge +1, it settled outside the places or the bonding that were searched, and the values are for where it went.", "At charge +1, the film doesn't go back once the defect is undone, but in r²SCAN stays 0.25 eV over where it began.", "In the second form at −1, in r²SCAN, the highest filled level lies over the conduction edge or within 0.3 eV of it, so in a larger cell the band may take its electrons.", "In the second form at −1, the film doesn't go back once the defect is undone, but in r²SCAN stays 0.88 eV over where it began."], "note_on_the_runs": "A run of rough relaxations has up to four, with the time of all and the steps of the longest.", "run_times": ["rough r²SCAN relaxations of a search, in our DFT code, 55 runs (168 to 169 atoms): 49 to 2,659 s each on 4 vCPUs (AMD EPYC, Intel Xeon).", "relaxations with a learned potential, and not DFT, 2 runs (169 atoms): 6 to 11 s each on one shared H100.", "rough r²SCAN relaxations of a search, in our DFT code, 6 runs (168 to 169 atoms): 47 to 311 s each on 8 vCPUs (AMD EPYC).", "r²SCAN relaxation and single point, in our DFT code, 6 runs (168 to 169 atoms): 157 to 287 s each on 8 vCPUs (AMD EPYC).", "single points in HSE06, DD-PBE0, HISS, with the search for lower states, in our DFT code, 2 runs (168 to 169 atoms): 40 to 42 s each on one H200.", "HSE06 relaxation and single point, in our DFT code, 3 runs (168 to 169 atoms): 20 to 26 s each on one H200.", "r²SCAN force constants by finite differences, in our DFT code, 3 runs (169 atoms): 251 to 1,198 s each on 8 vCPUs (AMD EPYC, Intel Xeon).", "single points in HSE06, DD-PBE0, HISS, with the search for lower states, in our DFT code, 2 runs (169 atoms): 44 to 48 s each on one H100.", "the molecule H₂ in each method, in our DFT code (2 atoms): 141 s on 8 vCPUs (AMD EPYC).", "HSE06 relaxation and single point, in our DFT code (169 atoms): 27 s on one H100.", "single points in r²SCAN, HSE06, DD-PBE0, HISS, with the search for lower states, in our DFT code (168 atoms): 130 s on one H200.", "single points in HSE06, with the search for lower states, in our DFT code (168 atoms): 42 s on one H100."]}